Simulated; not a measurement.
{"formula": "Ca2GaAlO5", "space_group": "Ima2", "property": "lattice thermal conductivity", "of": {"temperature_K": 300}, "method": {"name": "the phonons' Boltzmann equation with three-phonon, four-phonon and isotope scattering, and wave-like tunnelling between branches, on forces from r²SCAN", "program": "The DFT code, phono3py 4.13 and FourPhonon 1.3, with our own scripts for the force constants", "known_error": "In our test of r²SCAN near 300 K on 44 crystals that are bonded in three dimensions, it lay typically 13% above single crystals' measured values and 50% above polycrystals', and one in ten was off by a factor of 2."}, "notes": ["The crystal is taken as perfectly ordered, and any mixing of its elements on one kind of site, as in a solid solution, would usually lower the conductivity, and greatly if their masses differ widely.", "The conductivity is a mean over directions, for the perfect lattice as it is at 0 K, whether or not that survives to this temperature.", "The force constants were fitted to the forces in 78 randomly displaced supercells, with Born charges found by perturbation theory with r²SCAN.", "The strongest bonds set the cubic forces' share, which says little of a loosely held atom.", "The carriers' medians are weighted by the heat that each mode carries, and that of the free path needn't be the product of the other two. These medians follow whichever modes still carry the heat, so more scattering can raise them.", "Branches are counted from the lowest at each wavevector.", "The phonons' mesh has 378 wavevectors, and a listed mode's share of the heat is that of all its equivalent wavevectors together. The modes nearest Γ also stand for the longer waves that the mesh misses, so their shares, and those of the lowest frequencies, depend on the mesh.", "Tunnelling between branches is in the conductivity, and is left out of the shares of the heat and of the medians.", "An element's sites are numbered in the order in which the structure lists them.", "Wavevectors q are in the reciprocal axes of the conventional cell.", "The remaining notes are on the crystal's structure and ground state.", "The gap in r²SCAN is typically 20 to 30% too narrow, by our tests."], "structure": {"cell": {"a": 14.725, "b": 5.388, "c": 5.236}, "sites": [["Ca", "8c", 0.1056, 0.0222, 0], ["Ga", "4b", 0.25, 0.5685, 0.0443], ["Al", "4a", 0, 0, 0.4926], ["O", "4b", 0.25, 0.6117, 0.4026], ["O", "8c", 0.0095, 0.7475, 0.2435], ["O", "8c", 0.1375, 0.0549, 0.4733]], "relaxed_in": "r²SCAN", "starting_structure": "a calculated one from the Open Quantum Materials Database"}, "values": {"conductivity_W_per_m_K": 5.5, "conductivity_by_axis_W_per_m_K": {"a": 5.5, "b": 5.2, "c": 5.8}, "isotopically_pure_conductivity_W_per_m_K": 5.5, "conductivity_in_100_nm_grains_W_per_m_K": 3.9, "conductivity_by_axis_within_one_100_nm_grain_W_per_m_K": {"a": 3.8, "b": 3.7, "c": 4.0}, "frequency_below_which_heat_is_carried_in_100_nm_grains_cm-1": {"50%": 91, "90%": 440}, "percent_of_heat_by_the_lowest_three_branches_in_100_nm_grains": 65, "lattice_thermal_diffusivity_mm2_per_s": 2.0, "isochoric_heat_capacity_MJ_per_m3_K": 2.72, "heat_carriers": {"median_free_path_nm": 36, "median_speed_km_per_s": 4.2, "median_lifetime_ps": 7.9, "percent_of_heat_capacity_that_carries_half_the_heat": 0.45}, "frequency_below_which_heat_is_carried_cm-1": {"50%": 73, "90%": 336}, "percent_of_heat_by_frequency_cm-1": {"0 to 50": 27, "50 to 100": 42, "100 to 150": 11, "150 to 200": 4, "200 to 250": 2, "250 to 300": 2, "300 to 350": 2, "350 to 400": 2, "400 to 450": 1, "450 to 500": 2, "over 500": 4}, "percent_of_heat_by_branch": {"1": 23, "2": 34, "3": 20, "4": 2, "5": 2, "6": 1, "7 to 54": 19}, "modes_that_carry_the_most_heat": [{"branch": 1, "at": "q = (1/3, 0, 0)", "equivalent_wavevectors": 2, "frequency_cm-1": 36, "speed_km_per_s": 4.6, "lifetime_ps": 58, "percent_of_heat": 4.8}, {"branch": 2, "at": "q = (0, 0, 1/9)", "equivalent_wavevectors": 2, "frequency_cm-1": 33, "speed_km_per_s": 4.5, "lifetime_ps": 59, "percent_of_heat": 4.3}, {"branch": 2, "at": "q = (1/3, 1/7, 1/9)", "equivalent_wavevectors": 8, "frequency_cm-1": 63, "speed_km_per_s": 4.3, "lifetime_ps": 16, "percent_of_heat": 3.9}, {"branch": 3, "at": "q = (0, 1/7, 0)", "equivalent_wavevectors": 2, "frequency_cm-1": 64, "speed_km_per_s": 6.4, "lifetime_ps": 15, "percent_of_heat": 2.9}, {"branch": 1, "at": "q = (0, 1/7, 1/9)", "equivalent_wavevectors": 4, "frequency_cm-1": 53, "speed_km_per_s": 4.2, "lifetime_ps": 22, "percent_of_heat": 2.9}, {"branch": 2, "at": "q = (1/3, 0, 0)", "equivalent_wavevectors": 2, "frequency_cm-1": 36, "speed_km_per_s": 4.7, "lifetime_ps": 31, "percent_of_heat": 2.8}, {"branch": 2, "at": "q = (1/3, 1/7, 0)", "equivalent_wavevectors": 4, "frequency_cm-1": 50, "speed_km_per_s": 4.2, "lifetime_ps": 20, "percent_of_heat": 2.7}, {"branch": 2, "at": "q = (0, 1/7, 1/9)", "equivalent_wavevectors": 4, "frequency_cm-1": 53, "speed_km_per_s": 4.6, "lifetime_ps": 17, "percent_of_heat": 2.7}], "heat_capacity_weighted_anharmonic_linewidth_percent_of_frequency": 3.0, "cubic_forces_at_classical_thermal_displacements_percent_of_harmonic": 15, "four_phonon_percent_of_heat_carrying_phonons_scattering": 8, "tunnelling_percent_of_conductivity": 14}, "ground_state": {"method": "r²SCAN", "program": "dft", "energy_above_hull_meV_per_atom": 0, "magnetic_order": "none"}, "notes_on_the_results": {"notes": ["The conductivity would be 8% higher without four-phonon scattering, and 1% lower in the relaxation-time approximation.", "Our own correction for the longest sound waves, which phono3py's mesh samples poorly, gives 17% of the conductivity.", "The grains' walls are taken to scatter every phonon. The conductivity in grains includes 0.76 W/(m K) of tunnelling, which was calculated again with the walls' scattering added to the modes' widths. The values by axis within one grain include tunnelling.", "Tunnelling isn't calculated again for the mean values without four-phonon scattering and with one isotope of each element, but is held at 0.76 W/(m K).", "By the fitted force constants, the lowest optical mode at Γ is 140 cm⁻¹, moving the atoms mostly along c, with 41% of its kinetic energy on Ga, 32% on Ca and 23% on O (10% on O1); and the lowest mode of the waves that double the cell, at q = (1/2, 1/2, 0), is 85 cm⁻¹, with 35% of its kinetic energy on Ca, 28% on Ga, 27% on O (14% on O3) and 11% on Al. A mode can be low because its atoms are heavy, so these shares needn't show which atom is held most loosely.", "A separate calculation of its harmonic spectrum, by frozen waves, found no imaginary mode at its own wavevectors."]}, "run_times": {"this_property": ["Drawing of randomly displaced supercells: 2 s on 4 vCPUs (AMD EPYC).", "r²SCAN single point, 68 runs: from 6 s (90 atoms, 4 k-points) to 27 s (90 atoms, 12 k-points) on 16 vCPUs (AMD EPYC), summing to 14 min.", "r²SCAN single point, 14 runs: from 13 s (54 atoms, 4 k-points) to 26 s (72 atoms, 4 k-points) on 4 vCPUs (AMD EPYC), summing to 5.0 min.", "r²SCAN DFPT permittivity and Born charges with their ground state (18 atoms, 72 k-points, further k-points of its own for the field's response): 12 s on 16 vCPUs (AMD EPYC).", "phono3py and FourPhonon, phonon Boltzmann transport with three-phonon scattering and randomly sampled four-phonon processes, after a fit of force constants to given forces (18 atoms, 378 three-phonon q-points): 9.7 min on 16 vCPUs (Intel Xeon).", "Together these used 6.8 vCPU-hours."]}}